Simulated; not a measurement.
{"formula": "Na4Dy3PuS8", "space_group": "R-3m", "property": "effective masses", "method": {"name": "r²SCAN without spin–orbit coupling or phonons, as the bare bands' conductivity masses, averaged over each edge's carriers at 300 K", "program": "Our DFT code and BoltzTraP2 26.3.1"}, "notes": ["A carrier's mass is the harmonic mean over directions.", "The distance to the next band is the least at one k-point, among the states within 0.1 eV of the edge.", "The masses are averaged over magnetic domains.", "A density-of-states mass is that of one band with both spins which would hold as many carriers.", "Real 4f levels, which are left out, can lie within the gap, and then take the place of a band edge.", "The moments are held in their order, which a real crystal may have lost at 300 K. Another order, even of nearly the same energy, can halve or double a heavy mass.", "Values are capped at 50 mₑ. A heavier mass is only rough, and the interpolation's noise can make it far too light.", "The calculated cell is nearly 4 copies of a smaller one. That folds the bands, so the next band can be the same one, brought from another wavevector.", "In reality an actinide's 5f bands are much changed by spin–orbit coupling and by correlation, which are left out, so the figures for any edge that is made of them are only a rough guide.", "The remaining notes are on the crystal's structure and ground state.", "Dy is calculated as trivalent, with its 4f electrons held in the core, so their moment and levels are left out. Its PAW file is pslibrary's, regenerated with an added f projector that was set by agreement with VASP.", "A partly filled 5f shell has several states in r²SCAN, and a calculation can end in one that is up to 0.1 eV per atom above the lowest, with another gap and another ranking of the magnetic orders.", "r²SCAN puts the filled 5f levels of plutonium too high and the empty ones too low, so the real gap may be much wider than r²SCAN's.", "With spin–orbit coupling a gap in r²SCAN is usually too narrow, so it needn't be nearer the real one than the gap without.", "The ground state's values with spin–orbit coupling are our DFT code's without it, plus the changes that VASP finds in r²SCAN, since our DFT code can't add it with our PAW files that hold 4f electrons in the core.", "r²SCAN can choose the wrong magnetic order, or give one to a crystal that really has none."], "caution": "Some of these results are doubtful; see the notes after them.", "structure": {"cell": {"a": 7.999, "c": 19.827}, "sites": [["Na", "3a", 0, 0, 0], ["Na", "9e", 0.5, 0, 0], ["Dy", "9d", 0.5, 0, 0.5], ["Pu", "3b", 0, 0, 0.5], ["S", "6c", 0, 0, 0.2427], ["S", "18h", 0.164, 0.836, 0.0903]], "relaxed_in": "r²SCAN", "starting_structure": "a calculated one from the Alexandria database"}, "values": {"electron_mass_mₑ": 8.1, "electron_masses_by_direction_mₑ": {"in the ab plane": 5.5, "along c": "over 50"}, "electron_density_of_states_mass_mₑ": 9.2, "effective_density_of_conduction_states_at_300_K_per_cm3": 7e+20, "distance_to_the_next_conduction_band_of_its_spin_eV": 0.03, "distance_to_the_conduction_bottom_of_the_other_spin_eV": 0.48, "hole_mass_mₑ": "over 50", "hole_masses_by_direction_mₑ": {"in the ab plane": "over 50", "along c": "over 50"}, "hole_density_of_states_mass_mₑ": 13, "effective_density_of_valence_states_at_300_K_per_cm3": 1.2e+21, "distance_to_the_next_valence_band_of_its_spin_eV": 0.05, "distance_to_the_valence_top_of_the_other_spin_eV": 1.45}, "ground_state": {"method": "r²SCAN", "program": "our DFT code", "energy_above_hull_meV_per_atom": 1, "magnetic_order_without_4f_moments": "ferromagnetic", "kind_of_order_is_decided_in_this_method": false}, "notes_on_the_results": {"notes": ["Electrons: 5.48 mₑ in the ab plane and 160 along c, with a harmonic mean of 8.07. Their density-of-states mass, that of one band with both spins which would hold as many carriers as all their valleys do, is 9.20 mₑ. At the edge's own wavevector, the next band of its spin lies 0.22 eV higher. Among the states within 0.1 eV of the edge, that vertical distance falls to about 0.03 eV. The other spin's edge lies about 0.48 eV higher.", "Holes: 120 mₑ in the ab plane and 800 along c, with a harmonic mean of 160. Their density-of-states mass, that of one band with both spins which would hold as many carriers as all their valleys do, is 13.4 mₑ. At the edge's own wavevector, the next band of its spin lies 0.05 eV lower. Among the states within 0.1 eV of the edge, that vertical distance is no smaller. The other spin's edge lies about 1.45 eV lower.", "The gap of these bands, 0.95 eV, is well under HSE06's, 2.34, so their edges may be other states than the real ones, or have other shapes.", "The remaining notes are on the crystal's structure and ground state.", "The ground state's moments on plutonium are the spins alone, without the orbital moments that spin–orbit coupling brings. The real moments on plutonium, and their order, may be quite different, or they may vanish.", "The magnetic order is undecided, since the lowest states are too close to rank with confidence.", "The ground state's band edges weren't searched for again with spin–orbit coupling, so its gap with that may be too wide."], "on_the_method": {"known_error": "We have no test on magnets or on bands as narrow as its electrons' and holes', whose masses depend strongly on the functional, and whose real carriers often hop as small polarons."}}, "run_times": {"this_property": ["Our DFT code, r²SCAN single point with band energies, 6 runs (16 atoms, 120 k-points, spin-polarised): from 60 s (bands at 1 k-point) to 2.3 min (bands at 320 k-points) on 16 vCPUs (Intel Xeon), summing to 9.6 min.", "BoltzTraP2, band interpolation and Boltzmann transport (16 atoms, 11 bands, 365 irreducible k-points): 6 s on 4 vCPUs (AMD EPYC).", "Together these used 2.6 vCPU-hours."]}}